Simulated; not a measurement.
{"formula": "Mg3Al2N4", "space_group": "C2/c", "property": "lattice thermal conductivity", "of": {"temperature_K": 300}, "method": {"name": "the phonons' Boltzmann equation with three-phonon, four-phonon and isotope scattering, and wave-like tunnelling between branches, on forces from r²SCAN", "program": "The DFT code, phono3py 4.13 and FourPhonon 1.3, with our own scripts for the force constants", "known_error": "In our test of r²SCAN near 300 K on 44 crystals that are bonded in three dimensions, it lay typically 13% above single crystals' measured values and 50% above polycrystals', and one in ten was off by a factor of 2."}, "notes": ["The crystal is taken as perfectly ordered, and any mixing of its elements on one kind of site, as in a solid solution, would usually lower the conductivity, and greatly if their masses differ widely.", "The conductivity is a mean over directions, for the perfect lattice as it is at 0 K, whether or not that survives to this temperature.", "The force constants were fitted to the forces in 78 randomly displaced supercells, with Born charges found by perturbation theory with r²SCAN.", "The strongest bonds set the cubic forces' share, which says little of a loosely held atom.", "The carriers' medians are weighted by the heat that each mode carries, and that of the free path needn't be the product of the other two. These medians follow whichever modes still carry the heat, so more scattering can raise them.", "Branches are counted from the lowest at each wavevector.", "The phonons' mesh has 350 wavevectors, and a listed mode's share of the heat is that of all its equivalent wavevectors together. The modes nearest Γ also stand for the longer waves that the mesh misses, so their shares, and those of the lowest frequencies, depend on the mesh.", "Tunnelling between branches is in the conductivity, and is left out of the shares of the heat and of the medians.", "The grains' walls are taken to scatter every phonon. The values by axis within one grain have the bulk crystal's tunnelling.", "An element's sites are numbered in the order in which the structure lists them.", "Wavevectors q are in the reciprocal axes of the conventional cell.", "The remaining notes are on the crystal's structure and ground state.", "The gap in r²SCAN is typically 20 to 30% too narrow, by our tests."], "structure": {"cell": {"a": 9.879, "b": 7.23, "c": 5.436, "beta": 90.19}, "sites": [["Mg", "4e", 0, 0.0986, 0.25], ["Mg", "8f", 0.1121, 0.3748, 0.0308], ["Al", "8f", 0.19, 0.1241, 0.6067], ["N", "8f", 0.1195, 0.3364, 0.4348], ["N", "8f", 0.1419, 0.0909, 0.9338]], "relaxed_in": "r²SCAN", "starting_structure": "a calculated one from the Alexandria database"}, "values": {"conductivity_W_per_m_K": 9.2, "conductivity_by_axis_W_per_m_K": {"a": 8.5, "b": 8.9, "c": 10}, "principal_conductivities_W_per_m_K": [7.7, 8.9, 11], "isotopically_pure_conductivity_W_per_m_K": 9.3, "conductivity_in_100_nm_grains_W_per_m_K": 6.2, "conductivity_by_axis_within_one_100_nm_grain_W_per_m_K": {"a": 5.9, "b": 6.2, "c": 6.7}, "frequency_below_which_heat_is_carried_in_100_nm_grains_cm-1": {"50%": 127, "90%": 347}, "percent_of_heat_by_the_lowest_three_branches_in_100_nm_grains": 62, "lattice_thermal_diffusivity_mm2_per_s": 3.5, "isochoric_heat_capacity_MJ_per_m3_K": 2.67, "heat_carriers": {"median_free_path_nm": 45, "median_speed_km_per_s": 6.0, "median_lifetime_ps": 6.3, "percent_of_heat_capacity_that_carries_half_the_heat": 0.47}, "frequency_below_which_heat_is_carried_cm-1": {"50%": 98, "90%": 300}, "percent_of_heat_by_frequency_cm-1": {"0 to 50": 8, "50 to 100": 42, "100 to 150": 23, "150 to 200": 7, "200 to 250": 5, "250 to 300": 5, "300 to 350": 4, "350 to 400": 2, "over 400": 4}, "percent_of_heat_by_branch": {"1": 20, "2": 37, "3": 17, "4": 1, "5": 2, "6": 2, "7 to 54": 21}, "modes_that_carry_the_most_heat": [{"branch": 2, "at": "q = (0, 0, 1/7)", "equivalent_wavevectors": 2, "frequency_cm-1": 55, "speed_km_per_s": 6.6, "lifetime_ps": 48, "percent_of_heat": 6.1}, {"branch": 2, "at": "q = (0, 1/5, 0)", "equivalent_wavevectors": 2, "frequency_cm-1": 69, "speed_km_per_s": 7.3, "lifetime_ps": 24, "percent_of_heat": 3.9}, {"branch": 2, "at": "q = (1/5, 1/5, 0)", "equivalent_wavevectors": 4, "frequency_cm-1": 68, "speed_km_per_s": 6.4, "lifetime_ps": 18, "percent_of_heat": 3.6}, {"branch": 3, "at": "q = (1/5, 1/5, 0)", "equivalent_wavevectors": 4, "frequency_cm-1": 115, "speed_km_per_s": 9.8, "lifetime_ps": 6.5, "percent_of_heat": 3.0}, {"branch": 2, "at": "q = (1/5, 0, 0)", "equivalent_wavevectors": 2, "frequency_cm-1": 45, "speed_km_per_s": 6.9, "lifetime_ps": 30, "percent_of_heat": 2.9}, {"branch": 1, "at": "q = (0, 0, 1/7)", "equivalent_wavevectors": 2, "frequency_cm-1": 54, "speed_km_per_s": 6.1, "lifetime_ps": 26, "percent_of_heat": 2.8}, {"branch": 1, "at": "q = (1/5, 0, 0)", "equivalent_wavevectors": 2, "frequency_cm-1": 41, "speed_km_per_s": 6.2, "lifetime_ps": 36, "percent_of_heat": 2.8}, {"branch": 2, "at": "q = (1/5, 0, −1/7)", "equivalent_wavevectors": 2, "frequency_cm-1": 82, "speed_km_per_s": 7.2, "lifetime_ps": 21, "percent_of_heat": 2.6}], "heat_capacity_weighted_anharmonic_linewidth_percent_of_frequency": 1.9, "cubic_forces_at_classical_thermal_displacements_percent_of_harmonic": 13, "four_phonon_percent_of_heat_carrying_phonons_scattering": 10, "tunnelling_percent_of_conductivity": 10}, "ground_state": {"method": "r²SCAN", "program": "dft", "energy_above_hull_meV_per_atom": 97, "magnetic_order": "none"}, "notes_on_the_results": {"notes": ["The direction of the lowest principal value lies 29° from a.", "The conductivity would be 13% higher without four-phonon scattering, and unchanged in the relaxation-time approximation.", "Our own correction for the longest sound waves, which phono3py's mesh samples poorly, gives 17% of the conductivity.", "Tunnelling isn't calculated again for the mean values without four-phonon scattering, with one isotope of each element and in grains, but is held at 0.92 W/(m K).", "By the fitted force constants, the lowest optical mode at Γ is 146 cm⁻¹, moving the atoms mostly along a, with 73% of its kinetic energy on Mg (65% on Mg2) and 20% on N (18% on N2); and the lowest mode of the waves that double the cell, at q = (1/2, 1/2, 0), is 109 cm⁻¹, with 39% of its kinetic energy on Mg (20% on Mg1 and 19% on Mg2), 31% on Al and 30% on N (20% on N2 and 10% on N1).", "A separate calculation of its harmonic spectrum, by frozen waves, found no imaginary mode at its own wavevectors."]}, "run_times": {"this_property": ["Drawing of randomly displaced supercells: 3 s on 4 vCPUs (AMD EPYC).", "r²SCAN single point, 54 runs: from 8 s (90 atoms, 4 k-points) to 35 s (90 atoms, 9 k-points) on 16 vCPUs, summing to 11 min.", "r²SCAN single point, 28 runs: from 12 s (54 atoms, 4 k-points) to 25 s (72 atoms, 4 k-points) on 4 vCPUs (AMD EPYC), summing to 8.9 min.", "r²SCAN DFPT permittivity and Born charges with their ground state (18 atoms, 50 k-points, further k-points of its own for the field's response): 16 s on 16 vCPUs (AMD EPYC).", "phono3py and FourPhonon, phonon Boltzmann transport with three-phonon scattering and randomly sampled four-phonon processes, after a fit of force constants to given forces (18 atoms, 350 three-phonon q-points): 7.9 min on 16 vCPUs (AMD EPYC).", "Together these used 5.7 vCPU-hours."]}}